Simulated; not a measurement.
{"material": "amorphous SiO₂/largely crystalline HfO₂ with an oxide layer of 50% La and 50% Ra", "family": "dipole layers between amorphous silica and largely crystalline hafnia", "design": {"dopant": "La", "codopant": "Ra", "share": 50}, "added_cations_1e14_per_cm2": {"La": 3.63, "Ra": 3.63}, "method": "Learned potentials made this structure. NEP89 quenched the two films, and PET-MAD relaxed them, and then, with every mass set to 25 u, melted the middle of the stack at 5000 K, held it at 3200 K for 4.5 ps, cooled it to 1400 K in 9 ps and then to 100 K, and relaxed it. r²SCAN at 500 eV (PAW, Γ point, dipole correction) then relaxed it for up to 12 steps, towards 0.12 eV/Å. Atoms tagged 0 stayed where the potentials put them, and those tagged 2 moved as one body. The undoped stacks' and crystalline oxides' values were calculated beforehand in the DFT code, with the same PAW files. A threshold shift is the vacuum step of a blank, which is the same stack with a layer of HfO₂, less this stack's.", "check_against_measurements": "This method missed its check: for six elements, differences between mean shifts were 0.32 V off, where 0.25 was allowed and predicting no change gives 0.44. That supports a large change's direction, and not its size. The other quantities are unchecked. No measured shift was compared for Ra.", "limits": "There is no silicon channel, gate metal or fixed charge, and the layer was put at the interface by hand. The potentials have no explicit long-range electrostatics. PET-MAD's energies favour large dipoles more than r²SCAN's do, so it probably exaggerates differences between layers. The slab's free faces can set its gap. The melt's height is fixed by an assumed volume for each oxide, which the added thickness mostly repeats.", "note": "This is one small glass. Its step scatters from glass to glass by 0.6 to 1.2 V, depending on the layer, so only the mean of many is a prediction. A state's shares are as the DFT code divides it among the atoms, and another division would give other shares.", "zero_of_the_shifts": "The blank only adds HfO₂ to HfO₂, which should shift nothing, yet its vacuum step lies 0.26 ± 0.05 V from that of the stack with no layer, for an unknown cause. So the zero of these shifts is unsure by about that much, and those from the blank were mostly more negative than the measured ones.", "threshold_shift_of_all_cells_V": {"mean": -1.103, "standard_error": 0.084, "cells": 127, "mean_from_the_stack_with_no_layer": -0.842}, "r2SCAN": {"vacuum_step_hafnia_less_silica_eV": 0.776, "slab_gap_eV": 3.272, "highest_filled_state_shares": {"O": 0.93, "Si": 0.0, "Hf": 0.03, "Ra": 0.02, "La": 0.02}, "lowest_empty_state_shares": {"O": 0.72, "Si": 0.25, "Hf": 0.0, "Ra": 0.02, "La": 0.01}, "threshold_shift_V": -2.141, "largest_force_left_eV_per_angstrom": 0.174, "dopants": {"La": {"effective_coordination_number": 4.82, "oxygen_bond_angstrom": 2.342, "share_of_its_oxygens_on_Si": 0.28, "share_of_its_oxygens_on_Hf": 0.56}, "Ra": {"effective_coordination_number": 5.19, "oxygen_bond_angstrom": 2.742, "share_of_its_oxygens_on_Si": 0.47, "share_of_its_oxygens_on_Hf": 0.42}}, "Si_O_Si_bridges": 43, "oxygens_on_one_Si": 9, "O_O_bonds": 0}, "structure_from_the_learned_potentials": {"cell_angstrom": [10.5, 10.5, 30.0], "elements": "O O O O O Si Si O Si Si Si Si O O O O O O Si O O O Si O Si Si O Si Si O O O O O O Si O O O O Si O O O O Si Si Si O O O Si Si Si O O O O O O O Si O O O Si O O Si Si O O Hf O O O Hf Hf O O O O Hf O O Hf O O Hf O Hf O O O Hf O O O O O Hf Hf O O O O O O O Hf O O O O O O O Hf Hf Hf Hf O O O O O Hf O O Hf Hf O O Hf Hf O O Hf Hf O Hf Hf O O Ra O Ra La O O O La O O O O Ra La La O O Ra", "tags": "000111011101001011000011101100111010001100010100101011000010011110001111122112112121112111222211122221122222211211121122211122222212112112111221111111111111111111", "positions_angstrom": [[0.65, 7.372, 8.8], [7.923, 1.244, 9.028], [8.606, 9.774, 6.015], [3.542, 2.008, 17.163], [5.598, 0.678, 10.15], [7.408, 7.278, 10.14], [7.054, 9.508, 6.458], [6.17, 8.314, 10.349], [7.898, 2.842, 9.364], [4.639, 8.538, 10.96], [3.577, 5.791, 7.39], [1.987, 10.263, 10.323], [9.646, 9.429, 8.323], [1.666, 3.479, 5.463], [8.832, 8.065, 10.223], [0.365, 2.667, 7.562], [2.456, 2.727, 12.831], [1.537, 6.564, 11.044], [6.63, 6.561, 7.193], [2.725, 1.775, 7.085], [2.504, 6.864, 6.791], [7.392, 6.573, 8.638], [8.843, 6.112, 12.606], [3.415, 9.518, 10.246], [10.208, 3.442, 11.493], [6.426, 0.661, 8.766], [6.432, 3.147, 10.078], [1.291, 1.512, 12.96], [10.016, 9.482, 6.755], [9.395, 3.806, 5.691], [9.048, 3.119, 10.447], [10.356, 2.235, 12.61], [3.702, 2.479, 10.384], [0.58, 0.2, 6.572], [5.349, 2.164, 12.357], [1.262, 1.297, 7.575], [8.175, 3.65, 8.004], [7.003, 2.709, 5.764], [1.531, 0.79, 14.323], [4.056, 7.086, 10.562], [0.353, 3.848, 6.415], [1.536, 0.612, 9.003], [5.041, 6.431, 7.482], [8.228, 5.981, 14.066], [3.737, 4.37, 6.645], [0.955, 7.742, 11.985], [5.783, 1.675, 6.074], [3.136, 2.977, 6.08], [9.754, 4.762, 12.291], [4.432, 2.27, 5.346], [1.795, 0.623, 11.659], [7.929, 3.869, 6.417], [2.922, 5.994, 10.384], [5.28, 2.173, 10.778], [6.676, 9.743, 8.031], [6.801, 7.912, 6.288], [5.627, 1.62, 7.708], [6.175, 0.134, 5.632], [4.755, 8.948, 12.486], [0.434, 5.36, 7.032], [0.163, 8.031, 6.338], [10.154, 8.449, 9.453], [0.722, 9.05, 10.64], [4.934, 4.104, 15.647], [9.977, 7.326, 12.499], [0.928, 6.899, 7.244], [2.892, 5.455, 8.822], [7.207, 5.324, 6.306], [5.784, 4.096, 17.026], [2.687, 3.339, 11.319], [3.328, 4.802, 11.407], [1.837, 8.388, 13.089], [3.17, 0.092, 17.508], [1.647, 0.263, 22.641], [10.391, 8.368, 24.651], [6.94, 6.655, 20.927], [7.039, 7.827, 19.076], [3.394, 1.68, 23.124], [3.425, 9.679, 15.782], [6.952, 1.365, 21.02], [6.896, 0.31, 24.595], [10.462, 4.179, 20.539], [10.392, 6.928, 23.127], [2.743, 6.614, 15.72], [8.448, 1.324, 18.953], [8.701, 5.264, 20.532], [5.143, 8.043, 22.837], [3.311, 9.386, 20.764], [1.599, 0.126, 20.586], [1.851, 9.154, 18.314], [5.144, 9.516, 24.226], [8.655, 5.514, 22.641], [3.394, 0.31, 24.597], [8.64, 8.04, 22.839], [6.951, 2.705, 19.348], [1.899, 1.218, 18.897], [6.78, 4.139, 20.757], [6.89, 8.369, 24.654], [5.143, 2.794, 22.834], [6.895, 5.559, 24.596], [5.144, 4.265, 24.224], [1.678, 5.246, 20.48], [5.23, 1.535, 19.159], [10.396, 5.559, 24.601], [3.394, 5.561, 24.599], [3.394, 8.37, 24.651], [8.655, 0.263, 22.641], [1.646, 5.513, 22.642], [10.396, 0.308, 24.599], [10.42, 7.89, 19.057], [10.386, 1.327, 20.949], [8.644, 2.791, 22.839], [3.406, 6.684, 21.013], [0.073, 9.348, 20.51], [1.949, 4.0, 18.72], [1.643, 8.041, 22.84], [8.45, 4.047, 18.885], [3.341, 7.947, 19.367], [3.392, 6.93, 23.126], [6.891, 6.93, 23.127], [1.644, 9.515, 24.226], [5.078, 6.907, 19.068], [5.095, 4.102, 18.58], [8.721, 6.599, 18.947], [5.148, 0.267, 22.64], [10.396, 3.118, 24.648], [8.644, 9.514, 24.226], [6.892, 3.12, 24.65], [1.647, 2.791, 22.837], [1.646, 4.264, 24.226], [8.688, 0.026, 20.486], [3.396, 3.119, 24.65], [6.713, 9.409, 20.347], [5.167, 5.404, 20.521], [6.893, 1.681, 23.125], [10.366, 6.682, 20.917], [4.539, 9.601, 18.552], [8.647, 4.265, 24.225], [5.093, 0.094, 20.544], [3.372, 1.47, 20.973], [3.451, 2.724, 19.211], [10.395, 1.678, 23.124], [5.145, 5.516, 22.64], [3.519, 4.178, 20.691], [7.126, 0.076, 16.852], [6.775, 8.116, 17.158], [7.021, 3.031, 14.086], [10.394, 2.788, 18.598], [10.223, 3.915, 16.534], [6.051, 0.728, 14.674], [6.758, 2.79, 17.161], [8.923, 5.724, 16.617], [1.707, 6.719, 19.066], [8.72, 9.145, 18.922], [6.666, 5.44, 16.898], [10.288, 7.612, 17.01], [5.238, 7.107, 15.276], [1.45, 8.3, 15.531], [4.162, 0.328, 13.742], [7.661, 6.265, 11.426], [1.158, 3.498, 10.74], [2.255, 4.025, 15.723]]}, "structure_after_r2SCAN": {"cell_angstrom": [10.5, 10.5, 30.0], "elements": "O O O O O Si Si O Si Si Si Si O O O O O O Si O O O Si O Si Si O Si Si O O O O O O Si O O O O Si O O O O Si Si Si O O O Si Si Si O O O O O O O Si O O O Si O O Si Si O O Hf O O O Hf Hf O O O O Hf O O Hf O O Hf O Hf O O O Hf O O O O O Hf Hf O O O O O O O Hf O O O O O O O Hf Hf Hf Hf O O O O O Hf O O Hf Hf O O Hf Hf O O Hf Hf O Hf Hf O O Ra O Ra La O O O La O O O O Ra La La O O Ra", "tags": "000111011101001011000011101100111010001100010100101011000010011110001111122112112121112111222211122221122222211211121122211122222212112112111221111111111111111111", "positions_angstrom": [[0.65, 7.372, 8.8], [7.923, 1.244, 9.028], [8.606, 9.774, 6.015], [4.025, 2.335, 16.698], [5.651, 0.741, 10.179], [7.411, 7.308, 10.113], [7.054, 9.508, 6.458], [6.166, 8.323, 10.273], [7.938, 2.837, 9.356], [4.646, 8.529, 10.931], [3.577, 5.791, 7.39], [2.015, 10.262, 10.326], [9.646, 9.429, 8.323], [1.666, 3.479, 5.463], [8.812, 8.126, 10.19], [0.365, 2.667, 7.562], [2.488, 2.663, 12.862], [1.557, 6.534, 10.998], [6.63, 6.561, 7.193], [2.725, 1.775, 7.085], [2.504, 6.864, 6.791], [7.392, 6.573, 8.638], [8.933, 6.12, 12.458], [3.433, 9.502, 10.196], [10.305, 3.418, 11.406], [6.426, 0.661, 8.766], [6.473, 3.22, 9.977], [1.305, 1.451, 12.984], [10.016, 9.482, 6.755], [9.395, 3.806, 5.691], [9.148, 3.07, 10.363], [10.409, 2.246, 12.539], [3.787, 2.488, 10.421], [0.58, 0.2, 6.572], [5.601, 2.414, 12.329], [1.262, 1.297, 7.575], [8.175, 3.65, 8.004], [7.003, 2.709, 5.764], [1.207, 0.657, 14.316], [4.088, 7.06, 10.551], [0.353, 3.848, 6.415], [1.536, 0.612, 9.003], [5.041, 6.431, 7.482], [8.354, 5.981, 13.916], [3.737, 4.37, 6.645], [1.009, 7.741, 11.924], [5.783, 1.675, 6.074], [3.136, 2.977, 6.08], [9.83, 4.784, 12.105], [4.432, 2.27, 5.346], [1.814, 0.622, 11.639], [7.929, 3.869, 6.417], [2.955, 5.963, 10.4], [5.381, 2.275, 10.776], [6.676, 9.743, 8.031], [6.801, 7.912, 6.288], [5.627, 1.62, 7.708], [6.175, 0.134, 5.632], [4.858, 8.945, 12.431], [0.434, 5.36, 7.032], [0.163, 8.031, 6.338], [10.163, 8.461, 9.459], [0.751, 9.054, 10.6], [5.497, 4.436, 15.24], [10.005, 7.36, 12.352], [0.928, 6.899, 7.244], [2.892, 5.455, 8.822], [7.207, 5.324, 6.306], [6.286, 4.36, 16.638], [2.745, 3.298, 11.367], [3.363, 4.783, 11.439], [1.917, 8.404, 12.966], [4.08, 0.422, 17.258], [2.172, 0.473, 22.191], [10.916, 8.579, 24.201], [7.435, 6.838, 20.496], [7.451, 8.128, 18.591], [3.919, 1.89, 22.674], [4.145, 10.044, 15.523], [7.456, 1.586, 20.518], [7.421, 0.52, 24.145], [10.964, 4.425, 20.087], [10.917, 7.138, 22.677], [3.373, 6.956, 15.52], [8.973, 1.478, 18.418], [9.146, 5.438, 20.09], [5.668, 8.253, 22.387], [3.852, 9.613, 20.342], [2.168, 0.354, 20.141], [2.654, 9.471, 17.82], [5.669, 9.726, 23.776], [9.18, 5.725, 22.191], [3.918, 0.521, 24.147], [9.165, 8.251, 22.389], [7.463, 2.838, 18.783], [2.496, 1.456, 18.471], [7.281, 4.29, 20.248], [7.415, 8.579, 24.204], [5.668, 3.004, 22.384], [7.42, 5.769, 24.146], [5.669, 4.476, 23.774], [2.185, 5.494, 20.038], [5.636, 1.627, 18.616], [10.921, 5.77, 24.151], [3.919, 5.771, 24.149], [3.919, 8.581, 24.201], [9.18, 0.473, 22.191], [2.171, 5.723, 22.192], [10.921, 0.519, 24.149], [10.855, 8.047, 18.716], [10.916, 1.545, 20.482], [9.169, 3.002, 22.389], [3.924, 6.904, 20.569], [0.65, 9.575, 20.015], [2.453, 4.268, 18.313], [2.168, 8.251, 22.39], [8.968, 4.209, 18.434], [3.902, 8.158, 18.933], [3.917, 7.141, 22.676], [7.416, 7.14, 22.677], [2.169, 9.726, 23.776], [5.598, 7.054, 18.616], [5.586, 4.266, 18.169], [9.163, 6.828, 18.563], [5.673, 0.477, 22.19], [10.921, 3.329, 24.198], [9.169, 9.725, 23.776], [7.417, 3.33, 24.2], [2.172, 3.002, 22.387], [2.171, 4.475, 23.776], [9.21, 0.25, 20.029], [3.921, 3.329, 24.2], [7.327, 9.59, 20.072], [5.703, 5.592, 20.08], [7.418, 1.892, 22.675], [10.857, 6.892, 20.501], [5.338, 9.625, 18.278], [9.172, 4.475, 23.775], [5.678, 0.254, 20.118], [3.926, 1.7, 20.55], [3.951, 2.993, 18.812], [10.92, 1.888, 22.674], [5.67, 5.726, 22.19], [4.018, 4.409, 20.292], [8.918, -0.107, 16.039], [7.512, 8.427, 16.665], [7.65, 3.144, 13.988], [10.941, 2.988, 18.187], [10.68, 4.083, 16.112], [7.027, 0.593, 14.294], [7.245, 3.026, 16.67], [9.395, 5.895, 16.31], [2.19, 7.009, 18.655], [9.232, 9.362, 18.522], [7.166, 5.702, 16.696], [10.756, 7.916, 16.638], [5.881, 7.299, 14.911], [2.131, 8.649, 15.412], [5.048, 0.458, 13.644], [7.699, 6.264, 11.343], [1.262, 3.466, 10.683], [2.817, 4.395, 15.433]]}, "run_times": ["melt and quench of 2 cells with the learned potential PET-MAD, 64 runs (162 atoms): 2,928 to 5,736 s each on 4 vCPUs (AMD EPYC, Intel Xeon).", "r²SCAN relaxation, 128 runs (162 atoms): 255 to 2,929 s each on 16 vCPUs (AMD EPYC, Intel Xeon).", "HSE06 single point, 4 runs (162 atoms): 498 to 577 s each on 16 vCPUs (AMD EPYC)."]}